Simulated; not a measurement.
{"series": "The size of Ge on a site of Si in metals", "what_changes": "the host", "about": "These values are gathered from the members' own records, and the series may have further members that aren't given here. A pair of members is compared in the methods that have both. The methods disagree on it if two put it in opposite orders, each by more than any stated margin, and it's otherwise too close to tell if one is within that margin. Signs are counted likewise. A percentage is null where the mean size is within the margin. Agreement between methods doesn't show that they're right.", "quantities": [{"quantity": "the relaxation volume, in Å³", "methods_and_checks": ["Plane-wave PAW DFT, from supercells' stresses, with each method on its own lattice. On about 4×4×4 k-points the main method (PBEsol, or RPBE in Fe, Co and Ni) missed 63 measured volumes of solutes and vacancies in elemental metals by just over 25% of their mean size on average, with every clear sign right, which narrowly fails a mark that was set beforehand. It was worst in iron and for both vacancies that were checked, whose contractions came out about twice the measured ones. No compound was checked. The series' departures from straight lines depend on the k-mesh, and are unsure."], "members": [{"member": "B20 CoSi", "PBEsol": 2.7, "r²SCAN": 2.8, "RPBE": 3.2}, {"member": "C11b MoSi2", "PBEsol": 2.3, "r²SCAN": 2.5, "RPBE": 2.7}, {"member": "C54 TiSi2", "PBEsol": 2.5, "r²SCAN": 2.8, "RPBE": 3.0}, {"member": "fluorite-type CoSi2", "PBEsol": 2.7, "r²SCAN": 2.8, "RPBE": 3.2}, {"member": "fluorite-type NiSi2", "PBEsol": 3.3, "r²SCAN": 3.5, "RPBE": 4.0}, {"member": "orthorhombic NiSi", "PBEsol": 2.6, "r²SCAN": 2.8, "RPBE": 3.2}], "agreement": {"margin": 0.7, "all methods": {"on_each_member's_sign": {"agree": 6, "disagree": 0}, "on_each_pair's_order": {"agree": 1, "disagree": 0, "too_close_to_tell": 14}}, "r²SCAN against PBEsol": {"on_each_member's_sign": {"agree": 6, "disagree": 0}, "on_each_pair's_order": {"agree": 1, "disagree": 0, "too_close_to_tell": 14}, "mean_difference": 0.183, "mean_absolute_difference_as_percent_of_the_mean_size": 6.8, "mean_absolute_difference_in_changes_between_members_as_percent_of_their_mean_size": null}, "RPBE against PBEsol": {"on_each_member's_sign": {"agree": 6, "disagree": 0}, "on_each_pair's_order": {"agree": 2, "disagree": 0, "too_close_to_tell": 13}, "mean_difference": 0.533, "mean_absolute_difference_as_percent_of_the_mean_size": 19.9, "mean_absolute_difference_in_changes_between_members_as_percent_of_their_mean_size": null}}}]}